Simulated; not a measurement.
{"formula": "La3Y5S8", "space_group": "R-3m", "property": "Bader charges", "method": {"name": "r²SCAN, with Bader's analysis of the density", "program": "our DFT code", "known_error": "In our tests on over 100 crystals, our DFT code's and VASP's mean charges of an element differed by 0.01 e in the median, and by about 0.3 e at most, in perchlorates, where our DFT code's match a calculation with all the electrons."}, "notes": ["Sites are numbered by element in the order of the structure's list, and are given only where an element's atoms differ by 0.05 e or more.", "A Bader charge is not an oxidation state: in a salt it's usually smaller, and in an alloy it also counts how the atoms share the space.", "Our own script averages the atoms' charges, and gives any maximum of the density on a bond between two like atoms of a non-metal or metalloid to those atoms.", "Electrons between the atoms, as in an electride, count as an atom's unless the density has a maximum there."], "structure": {"cell": {"a": 7.959, "c": 19.874}, "sites": [["La", "9d", 0.5, 0, 0.5], ["Y", "3a", 0, 0, 0], ["Y", "3b", 0, 0, 0.5], ["Y", "9e", 0.5, 0, 0], ["S", "6c", 0, 0, 0.2571], ["S", "18h", 0.1622, 0.8378, 0.5881]], "relaxed_in": "r²SCAN", "starting_structure": "a calculated one from the Alexandria database"}, "values": {"mean_charges_e": {"La": 1.48, "Y": 1.77, "S": -1.66}, "charges_of_unlike_sites_e": {"Y1": 1.74, "Y2": 1.72, "Y3": 1.8}, "mean_basin_volumes_Å3": {"La": 22.4, "Y": 15.6, "S": 27.3}}, "ground_state": {"method": "r²SCAN", "program": "our DFT code", "energy_above_hull_meV_per_atom": 12, "magnetic_order": "none"}, "run_times": {"this_property": ["Our DFT code, r²SCAN single point with Bader charges (16 atoms, 320 k-points): 16 s on 16 vCPUs (AMD EPYC)."]}}